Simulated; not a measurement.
{"formula": "LiCl", "space_group": "Fm-3m", "property": "the optical frequencies, with the atoms that move in each", "method": {"name": "lattice dynamics at Γ, starting from the crystal as relaxed in B3LYP", "program": "our DFT code", "run_in": "B3LYP", "as_run": ["Our DFT code calculated the vibrations at Γ by perturbation theory in B3LYP, for the relaxed crystal."], "in_general": "The harmonic frequencies at the zone centre of the primitive cell are calculated in the ground state's own method and magnetic order, for a metal or an insulator. They leave out the longitudinal shift, anharmonicity and the rest of the zone, so they can't show that a crystal is stable. Against 15 or more crystals' measurements, r²SCAN's and HSE06's highest frequency was typically 2 or 3% off, more if soft. Our DFT code gives the force constants, or VASP the forces on displaced atoms, from which our own scripts take them. The scripts impose the crystal's symmetry and the acoustic sum rule, and find the modes."}, "notes": ["Our DFT code calculated the vibrations at Γ by perturbation theory in B3LYP, for the relaxed crystal."], "values": {"lowest_optical_vibration_at_Γ_in_cm⁻¹": 134, "highest_vibration_at_Γ_without_the_longitudinal_shift_in_cm⁻¹": 134}, "structure": {"cell": {"a": 5.177}, "sites": [["Li", "4a", 0, 0, 0], ["Cl", "4b", 0.5, 0.5, 0.5]], "relaxed_in": "B3LYP", "starting_structure": "a measured one from the Crystallography Open Database"}, "notes_on_the_results": {"notes": ["Optical vibrations at Γ in cm⁻¹: 134 (×3). Its kinetic energy is 84% Li and 16% Cl. In a polar crystal these are the transverse frequencies.", "Each element's frequency in cm⁻¹, if one of its atoms moved in every primitive cell, all in step, with the other atoms held, as a root mean square over sites and directions: Li 122 and Cl 54. That leaves out the forces between an atom and its own copies, the nearest 3.7 Å away, so an atom that moved alone could be far faster. The root mean square of all the frequencies at Γ, with the three acoustic ones as zero, is 94 cm⁻¹."]}, "run_times": {"this_calculation": ["Our DFT code, B3LYP DFPT Γ-point phonons with their ground state (2 atoms, 7×7×7 k-mesh): 42 s on 16 vCPUs (Intel Xeon)."]}}